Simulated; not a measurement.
{"formula": "Rb2MnPdBr6", "space_group": "Fm-3m", "property": "effective masses", "method": {"name": "r²SCAN+U+rVV10 without spin–orbit coupling or phonons, as the bare bands' conductivity masses, averaged over each edge's carriers at 300 K", "program": "The DFT code and BoltzTraP2 26.3.1", "known_error": "We have no test on magnets, whose masses depend strongly on the functional and the U."}, "notes": ["The distance to the next band is the least at one k-point, among the states within 0.1 eV of the edge.", "A density-of-states mass is that of one band with both spins which would hold as many carriers.", "Spin–orbit coupling splits a degenerate valence top, and in our tests on nine cubic crystals made the holes' density-of-states mass 1.8 times lighter.", "The moments are held in their order, which a real crystal may have lost at 300 K. Another order, even of nearly the same energy, can halve or double a heavy mass.", "These masses can depend strongly on the U, and with the same U two codes differed by a quarter in one of our tests. Real carriers in such a crystal may hop as small polarons, which are left out.", "The remaining notes are on the crystal's structure and ground state.", "r²SCAN+U+rVV10 can choose the wrong magnetic order, or give one to a crystal that really has none."], "caution": "Some of these results are doubtful; see the notes after them.", "values": {"electron_mass_mₑ": 0.4, "electron_density_of_states_mass_mₑ": 0.53, "effective_density_of_conduction_states_at_300_K_per_cm3": 9.8e+18, "conduction_bottom_at": "X", "distance_to_the_next_conduction_band_of_its_spin_eV": 1.66, "distance_to_the_conduction_bottom_of_the_other_spin_eV": 3.21, "hole_mass_mₑ": 1.4, "hole_density_of_states_mass_mₑ": 5.1, "effective_density_of_valence_states_at_300_K_per_cm3": 2.9e+20, "valence_top_at": "L", "distance_to_the_next_valence_band_of_its_spin_eV": 0.0, "distance_to_the_valence_top_of_the_other_spin_eV": 0.35}, "structure": {"cell": {"a": 10.535}, "sites": [["Rb", "8c", 0.25, 0.25, 0.25], ["Mn", "4a", 0, 0, 0], ["Pd", "4b", 0.5, 0.5, 0.5], ["Br", "24e", 0.2492, 0, 0]], "relaxed_in": "r²SCAN+U+rVV10 (U = 1.7 eV on Mn)", "starting_structure": "a calculated one from the Alexandria database"}, "ground_state": {"method": "r²SCAN+U+rVV10", "program": "dft", "energy_above_hull_meV_per_atom": 46, "magnetic_order": "ferrimagnetic"}, "notes_on_the_results": {"notes": ["Two bands of one spin meet at the valence top, to within 5 meV.", "The gap of these bands, 0.22 eV, is well under HSE06's, 1.02, but HSE06 can overstate the gaps of such compounds, so either may be the nearer.", "The real crystal may be a metal, without these band edges.", "The remaining notes are on the crystal's structure and ground state.", "The crystal has moments on Pd, which has no U, and in our tests on such compounds so narrow a gap in r²SCAN+U+rVV10 was typically a seventh of HSE06's."]}, "run_times": {"this_property": ["r²SCAN+U+rVV10 single point with band energies, 6 runs (10 atoms, 5×5×5 k-mesh, spin-polarised): from 9 s (bands at 16 k-points) to 64 s (bands at 320 k-points) on 16 vCPUs (Intel Xeon), summing to 2.7 min.", "BoltzTraP2, band interpolation and Boltzmann transport (10 atoms, 6 bands, 467 irreducible k-points): 17 s on 4 vCPUs (Intel Xeon).", "Together these used 45 vCPU-minutes."]}}